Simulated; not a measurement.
{"formula": "LaCoAsN", "space_group": "P4/nmm", "property": "relaxed structure and formation energy", "method": {"name": "r²SCAN", "program": "dft", "known_error": "On magnetic metals in our tests, it missed measured formation enthalpies by 0.08 eV per atom and volumes by 2% on average. Its competing phases and elements may have used one too. Put on one zero, their energies agreed within 0.13 meV per atom in nine of ten, but about one magnetic run in fifty ended in another state."}, "notes": ["A learned potential took the relaxation's first steps, and DFT finished it. No distortion of lower symmetry was looked for, except any that an order of spins or orbitals brings, so the crystal may be unstable against one.", "The hull is built from a list of measured and predicted phases of these elements, in the same method. Most of those were relaxed by a learned potential and then loosely by DFT, which in a few left the potential's cell as it was.", "In our tests the cohesive energies of 22 transition metals missed by 0.4 eV per atom on average, and a compound carries its elements' errors in proportion.", "The states at the Fermi level are averaged over about 0.1 eV.", "Our list of phases has no other structure of this formula, so none was compared.", "r²SCAN can give a metal moments that are too large, or that the real one lacks, and can choose the wrong order."], "caution": "Some of these results are doubtful; see the notes after them.", "structure": {"origin_choice": 2, "cell": {"a": 3.882, "c": 8.372}, "sites": [["La", "2c", 0.25, 0.25, 0.3384], ["Co", "2a", 0.75, 0.25, 0], ["As", "2c", 0.25, 0.25, 0.8564], ["N", "2c", 0.25, 0.25, 0.6277]], "relaxed_in": "r²SCAN", "before_relaxation": {"source": "a guess, made by putting other elements into another crystal's structure, and relaxing or resizing it with learned potentials", "space_group": "P4/nmm", "origin_choice": 2, "cell": {"a": 3.872, "c": 8.463}, "sites": [["La", "2c", 0.25, 0.25, 0.3395], ["Co", "2a", 0.75, 0.25, 0], ["As", "2c", 0.25, 0.25, 0.8553], ["N", "2c", 0.25, 0.25, 0.6279]]}}, "values": {"formation_energy_eV_per_atom": -0.946, "energy_above_hull_meV_per_atom": 0, "cohesive_energy_eV_per_atom": 5.03, "band_gap_eV": 0.0, "states_at_fermi_level_per_eV_per_atom": 0.38, "unenhanced_sommerfeld_coefficient_mJ_per_K2_per_mol_of_atoms": 0.91, "density_g_per_cm3": 7.55, "volume_Å3_per_atom": 15.77, "magnetic_order": "ferromagnetic", "kind_of_order_is_decided_in_this_method": false, "net_moment_μB_per_formula_unit": 0.59, "dimensions_of_bonding": 3, "is_polar": false, "nearest_neighbours_Å": {"As–N": 1.91, "Co–As": 2.28, "La–N": 2.42}, "neighbours": {"La": "5 N (1 at 2.42 and 4 at 2.76 Å), 4 As at 3.19 Å, 4 Co at 3.43 Å and 8 La (4 at 3.85 and 4 at 3.88 Å) [1 more As at 4.04 Å]", "Co": "4 As at 2.28 Å and 4 Co at 2.75 Å [CoAs₄ tetrahedron, angles 106 to 116°]", "As": "1 N at 1.91 Å, 4 Co at 2.28 Å and 4 La at 3.19 Å", "N": "1 As at 1.91 Å and 5 La (1 at 2.42 and 4 at 2.76 Å)"}, "lowest_mixture_of_other_formulas": [{"formula": "LaAs", "space_group": "Fm-3m", "share_of_atoms": 0.5, "formation_energy_eV_per_atom": -1.838, "structure_is_from": "the Materials Project"}, {"formula": "N2", "space_group": "Pa-3", "share_of_atoms": 0.25, "formation_energy_eV_per_atom": -0.016, "structure_is_from": "the Materials Project"}, {"formula": "Co", "share_of_atoms": 0.25}], "energy_above_that_mixture_meV_per_atom": -24}, "notes_on_the_results": {"notes": ["Through its 5 N, La shares edges with 8 La, and corners with 4 La (La–N–La 168°). That count leaves out Co and As.", "The formation energy is relative to double hcp La, ferromagnetic fcc Co (lower in r²SCAN than its usual form), black As (not its usual form) and N₂ molecules.", "The relaxed crystal is itself among the listed phases, one built by analogy with a form of LaCoSiN.", "The magnetic order is undecided, since the lowest states are too close to rank with confidence."]}, "run_times": {"relaxation_and_ground_state": ["The learned potential PET-OMat, first guess at the structure, which DFT may not use (8 atoms): 20 s on 4 vCPUs (AMD EPYC).", "r²SCAN single point, 9 runs (8 atoms): from 11 s (72 k-points, spin-polarised) to 31 s (648 k-points, spin-polarised) on 4 vCPUs (AMD EPYC), summing to 3.0 min.", "r²SCAN single point, 11 runs (spin-polarised): from 12 s (16 atoms, 196 k-points, light settings) to 36 s (32 atoms, 128 k-points, light settings) on 16 vCPUs (AMD EPYC), summing to 3.9 min.", "r²SCAN relaxation, 4 runs (spin-polarised): from 15 s (8 atoms, 294 k-points, 6 steps) to 24 s (16 atoms, 147 k-points, 5 steps) on 16 vCPUs (AMD EPYC), summing to 74 s.", "r²SCAN single point (8 atoms, 384 k-points, spin-polarised, light settings): 43 s on 4 vCPUs (AMD EPYC).", "r²SCAN single point with band energies (8 atoms, 800 k-points, bands at 178 k-points, spin-polarised): 12 s on 16 vCPUs (AMD EPYC).", "Together these used 1.7 vCPU-hours."]}}